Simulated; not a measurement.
{"formula": "NaCd2Cl5", "space_group": "Cmcm", "property": "electric field gradients and quadrupole couplings", "method": {"name": "r²SCAN+rVV10", "program": "dft", "known_error": "In our tests on 74 crystals, 83 quadrupole couplings of various elements lay typically 10% from the measured ones, and within 25% four times in five, though small ones can be far off."}, "notes": ["The gradients are for atoms at rest. Vzz is the tensor's principal value of largest size. A coupling is the size of eQVzz/h, for the isotope's tabulated quadrupole moment Q (Stone, IAEA, INDC(NDS)-0833, 2021). A site's number counts its element's sites in the structure's order.", "The remaining notes are on the crystal's structure and ground state.", "The gap of a halide in r²SCAN+rVV10 is typically 25 to 35% too narrow, by our tests."], "caution": "Some of these results are doubtful; see the notes after them.", "structure": {"cell": {"a": 5.269, "b": 12.614, "c": 12.892}, "sites": [["Na", "4c", 0, 0.2205, 0.25], ["Cd", "8f", 0, 0.1393, 0.5585], ["Cl", "4c", 0, 0.7799, 0.25], ["Cl", "8f", 0, 0.0519, 0.1213], ["Cl", "8f", 0, 0.3242, 0.0512]], "relaxed_in": "r²SCAN+rVV10", "starting_structure": "a calculated one from the Alexandria database"}, "values": {"sites": {"Na": {"Vzz_1e21_V_per_m2": -0.128, "asymmetry": 0.49, "isotope": "23Na", "quadrupole_coupling_size_MHz": 0.321, "highest_NQR_line_MHz": 0.167}, "Cd": {"Vzz_1e21_V_per_m2": 4.52, "asymmetry": 0.25}, "Cl1": {"Vzz_1e21_V_per_m2": 10.1, "asymmetry": 0.1, "Vzz_axis": "along c", "isotope": "35Cl", "quadrupole_coupling_size_MHz": 19.9, "highest_NQR_line_MHz": 9.98}, "Cl2": {"Vzz_1e21_V_per_m2": -8.6, "asymmetry": 0.77, "Vzz_axis": "along a", "isotope": "35Cl", "quadrupole_coupling_size_MHz": 17.0, "highest_NQR_line_MHz": 9.3}, "Cl3": {"Vzz_1e21_V_per_m2": -8.26, "asymmetry": 0.82, "Vzz_axis": "towards a neighbouring Na", "isotope": "35Cl", "quadrupole_coupling_size_MHz": 16.3, "highest_NQR_line_MHz": 9.02}}}, "ground_state": {"method": "r²SCAN+rVV10", "program": "dft", "energy_above_hull_meV_per_atom": 60, "magnetic_order": "none"}, "notes_on_the_results": {"notes": ["By Löwdin's projections, Cl1's p orbital along the axis of Vzz holds 1.83 electrons, and the two across it 1.94 each on average; Cl2's p orbital along the axis of Vzz holds 1.99 electrons, and the two across it 1.86 each on average; Cl3's p orbital along the axis of Vzz holds 1.96 electrons, and the two across it 1.87 each on average. These counts move charge from anions to cations, so they compare only between sites with like neighbours, and to about 0.03 electron. In our tests an imbalance of under 0.2 electron followed the gradient poorly.", "Where the asymmetry is near 1, Vzz's sign and axis say little."]}, "run_times": {"this_property": ["r²SCAN+rVV10 single point with electric field gradients (16 atoms, 80 k-points): 13 s on 4 vCPUs (AMD EPYC).", "r²SCAN+rVV10 single point (16 atoms, 80 k-points): 17 s on 4 vCPUs (AMD EPYC).", "Together these used 2.0 vCPU-minutes."]}}